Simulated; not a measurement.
{"formula": "ZnGa2Al4", "space_group": "P2_1/m", "property": "plasma frequency and Fermi velocity", "method": {"name": "r²SCAN", "program": "The DFT code and BoltzTraP2 26.3.1", "known_error": "In our tests on 28 metals, its plasma frequencies missed the measured ones by 13% in the median and were mostly too high, most of all in the magnets Fe and FeSn, at 1.7 and 2.6 times the measured."}, "notes": ["The sums over the Fermi surface are at 300 K, without spin–orbit coupling. The plasma frequency is Drude's, unscreened. All electrons are taken to have one mean free path λ, which isn't calculated. Correlations that make electrons heavier are left out."], "caution": "Some of these results are doubtful; see the notes after them.", "values": {"plasma_frequency_eV": 9.04, "rms_fermi_velocity_1e5_m_per_s": 12.0, "resistivity_times_mean_free_path_1e-16_ohm_m2": 7.67, "lowest_plasma_frequency_eV": 8.61, "highest_plasma_frequency_eV": 9.72, "resistivity_times_mean_free_path_along_best_axis_1e-16_ohm_m2": 6.72, "resistivity_times_mean_free_path_along_worst_axis_1e-16_ohm_m2": 8.34}, "structure": {"cell": {"a": 6.74, "b": 5.617, "c": 6.854, "beta": 114.96}, "sites": [["Zn", "2e", 0.2676, 0.25, 0.0668], ["Ga", "2e", 0.4964, 0.25, 0.4919], ["Ga", "2e", 0.7377, 0.25, 0.9291], ["Al", "2e", 0.0652, 0.25, 0.3325], ["Al", "2e", 0.9362, 0.25, 0.6627], ["Al", "4f", 0.3246, 0.001, 0.7497]], "relaxed_in": "r²SCAN", "starting_structure": "a calculated one from the Alexandria database"}, "ground_state": {"method": "r²SCAN", "program": "dft", "energy_above_hull_meV_per_atom": 116, "magnetic_order": "none"}, "notes_on_the_results": {"notes": ["The plasma frequency is 9.72 eV at 13° from the normal to the ab plane, 8.76 along b and 8.61 at 13° from a, with a root mean square of 9.04. On their own k-mesh, these sums have 0.37 states per eV and atom at the Fermi level.", "The resistivity times λ is 6.72 × 10⁻¹⁶ Ω m² at 15° from the normal to the ab plane, 8.17 along b and 8.34 at 15° from a, with a harmonic mean of 7.67.", "A check of the slopes at some points suggests that the interpolation makes the plasma frequency about 5% too low.", "The remaining notes are on the crystal's structure and ground state.", "The crystal's relaxation moved far from the starting structure.", "Another structure of this formula, one from Alexandria in space group R-3m, lies 50 meV per atom below the crystal."]}, "run_times": {"this_property": ["r²SCAN single point with band energies, 20 runs (14 atoms, 192 k-points): from 6 s (bands at 102 k-points) to 54 s (bands at 1,714 k-points) on 16 vCPUs, summing to 8.6 min.", "BoltzTraP2, band interpolation and Boltzmann transport, 4 runs (14 atoms, 10 bands): from 19 s (253 irreducible k-points) to 47 s (1,859 irreducible k-points) on 4 vCPUs (AMD EPYC), summing to 1.8 min.", "BoltzTraP2, band interpolation and Boltzmann transport, 2 runs (14 atoms, 10 bands): 80 s (5,140 irreducible k-points) and 12 min (14,426 irreducible k-points) on 32 vCPUs (Intel Xeon).", "Together these used 9.5 vCPU-hours."]}}